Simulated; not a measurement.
{"formula": "Li2BaBe4O6", "space_group": "P4/ncc", "property": "relaxed structure and formation energy", "method": {"name": "r²SCAN", "program": "dft", "known_error": "On oxides and halides in our tests, it missed measured formation enthalpies by 0.07 eV per atom and volumes by 1% on average. Its competing phases and elements may have used any of our builds. Put on one zero, their energies agreed within 0.13 meV per atom in nine of ten, but about one magnetic run in fifty ended in another state."}, "notes": ["A learned potential took the relaxation's first steps, and DFT finished it. No distortion of lower symmetry was looked for, except any that an order of spins or orbitals brings, so the crystal may be unstable against one.", "The hull is built from a list of measured and predicted phases of these elements, in the same method. Most of those were relaxed by a learned potential and then loosely by DFT, which in a few left the potential's cell as it was.", "A label such as O1 counts that element's sites, in the structure's order.", "The formation energy is relative to bcc Li, bcc Ba, hcp Be and O₂ molecules.", "Our list of phases has no other structure of this formula, so none was compared.", "The gap in r²SCAN is typically 20 to 30% too narrow, by our tests."], "values": {"formation_energy_eV_per_atom": -2.751, "energy_above_hull_meV_per_atom": 0, "cohesive_energy_eV_per_atom": 5.63, "band_gap_eV": 5.84, "gap_is_direct": false, "least_direct_gap_eV": 5.95, "density_g_per_cm3": 4.02, "volume_Å3_per_atom": 9.0, "magnetic_order": "none", "dimensions_of_bonding": 3, "is_polar": false, "nearest_neighbours_Å": {"Be–O": 1.61, "Li–O": 1.96, "Ba–O": 2.77}, "neighbours": {"Li": "5 O (2 at 1.96, 2 at 2.05 and 1 at 2.39 Å) and 1 Li at 2.36 Å", "Ba": "12 O (4 at 2.77, 4 at 2.84 and 4 at 3.17 Å), 4 Li at 3.00 Å and 12 Be (4 at 3.16, 4 at 3.18 and 4 at 3.23 Å) [4 more O at 3.65 Å]", "Be": "4 O at 1.61 to 1.70 Å [BeO₄ tetrahedron, angles 94 to 117°]", "O1": "2 Be at 1.61 Å (165° apart), 3 Li (2 at 1.96 and 1 at 2.39 Å) and 2 Ba at 2.84 Å", "O2": "3 Be (1 at 1.63, 1 at 1.65 and 1 at 1.70 Å), 1 Li at 2.05 Å and 2 Ba at 2.77 and 3.17 Å"}, "shortest_distances_of_other_pairs_Å": {"Be–Be": 2.28, "Li–Be": 2.46}, "lowest_mixture_of_other_formulas": [{"formula": "BaBe2O3", "space_group": "Cmcm", "share_of_atoms": 0.462, "formation_energy_eV_per_atom": -2.944, "structure_is_from": "our own calculations"}, {"formula": "Li2BeO2", "space_group": "I-42d", "share_of_atoms": 0.385, "formation_energy_eV_per_atom": -2.39, "structure_is_from": "our own calculations"}, {"formula": "BeO", "space_group": "P6_3mc", "share_of_atoms": 0.154, "formation_energy_eV_per_atom": -2.978, "structure_is_from": "the Materials Project"}], "energy_above_that_mixture_meV_per_atom": -15}, "measured": ["Measured: band gap 3.8 eV (undoped)."], "structure": {"origin_choice": 2, "cell": {"a": 7.265, "c": 8.869}, "sites": [["Li", "8f", 0.1351, 0.8649, 0.25], ["Ba", "4c", 0.25, 0.25, 0.1739], ["Be", "16g", 0.0336, 0.6205, 0.0773], ["O", "8f", 0.5972, 0.4028, 0.25], ["O", "16g", 0.0057, 0.6595, 0.546]], "relaxed_in": "r²SCAN", "before_relaxation": {"source": "a calculated one from the Open Quantum Materials Database", "space_group": "P4/ncc", "origin_choice": 2, "cell": {"a": 7.261, "c": 8.882}, "sites": [["Li", "8f", 0.1335, 0.8665, 0.25], ["Ba", "4c", 0.25, 0.25, 0.1748], ["Be", "16g", 0.0333, 0.6204, 0.0771], ["O", "8f", 0.5962, 0.4038, 0.25], ["O", "16g", 0.0057, 0.66, 0.5457]]}}, "notes_on_the_results": {"notes": ["Through its 5 O, Li shares faces with 2 Ba, edges with 1 Li and 4 Be, and corners with 4 Li (Li–O–Li 143°), 4 Ba and 4 Be. Through its 12 O, Ba shares faces with 4 Li, 2 Ba and 4 Be, edges with 8 Be, and corners with 8 Li, 4 Ba and 4 Be. Through its 4 O, Be shares a face with 1 Ba, edges with 2 Li, 2 Ba and 1 Be, and corners with 2 Li, 1 Ba and 5 Be (Be–O–Be 126 to 165°).", "The relaxed crystal is itself among the listed phases, one from OQMD.", "No moments survive from a start with parallel spins.", "The band gap is indirect, from a point near k = (0.5, 0.5, 0.33) to Z. The least direct gap lies at a point near k = (0, 0, 0.4). Here k is in the reciprocal axes of the conventional cell."]}, "run_times": {"relaxation_and_ground_state": ["The learned potential PET-MAD, first guess at the structure, which DFT may not use (52 atoms): 16 s on 4 vCPUs (Intel Xeon).", "r²SCAN single point, 2 runs (52 atoms): 9 s (5×5×5 k-mesh) and 12 s (36 k-points, spin-polarised) on 16 vCPUs (AMD EPYC).", "r²SCAN relaxation (52 atoms, 36 k-points, 5 steps): 11 s on 16 vCPUs (Intel Xeon).", "r²SCAN single point with band energies, 3 runs (52 atoms, 36 k-points): from 10 s (bands at 21 k-points) to 16 s (bands at 35 k-points) on 16 vCPUs, summing to 37 s.", "Together these used 19 vCPU-minutes."]}}